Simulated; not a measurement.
{"reaction": "[MoO₂(C₆H₅O₂)₂] + C₆H₆O₂ ⇌ [MoO(C₆H₄O₂)(C₆H₅O₂)₂] + H₂O", "what": "Exchange of hydroxide, oxide or water for C₆H₆O₂, to give Mo(VI) with 3 × catecholate, at a net charge of 0", "ligand": {"name": "catecholate", "as_a_neutral_molecule": "C₆H₆O₂", "SMILES_without_its_movable_protons,_and_with_its_donors_numbered": "[O-:1]c1ccccc1[O-:2]"}, "about": "An equilibrium in water at 25 °C and infinite dilution, of the sort that decides what wet etches, cleans and polishes dissolve and keep in solution. A complex here has one central atom, and is given in its lowest form found, with whatever number of bound waters that has. Ions and ligands are crossed to fill series, so many of these species would really precipitate, polymerise or react further, or form too slowly to be seen, and none of that is considered.", "series": ["Exchange of hydroxide, oxide or water for C₆H₆O₂, to give M(VI) with 3 × catecholate, at a net charge of 0", "Exchange of hydroxide, oxide or water for L, with a charge of 0, to give Mo(VI) with 3 × L, at a net charge of 0", "Exchange of hydroxide, oxide or water for C₆H₆O₂, to give Mo(VI) with n × catecholate, at a net charge of 0", "Exchange of hydroxide, oxide or water for C₆H₆O₂, to give Mo(VI) with 3 × catecholate, at a net charge of q"], "method": {"solvent": "There are two models of the water, both inside a continuum. The fuller one gives each solute 12 explicit outer waters, beyond any that are bound to its centre. The other has no outer waters. The continuum has no hydrogen bonds, and hydrates small or highly charged ions too weakly, so without outer waters a reaction that neutralises charge is often too favourable by many powers of ten.", "structures": "The learned potential OrbMol-v2, with a cheap continuum and corrections from DFT, searched the number of bound waters, the donors, the protons' places, the shape and the conformation. The lowest forms were then relaxed in B3LYP-D4 by PySCF, in C-PCM water with SMD's radii, with def2-SVP on H to F, def2-TZVP on heavier atoms (less the main groups' f functions), and diffuse functions on N, chalcogens and halogens. They were ranked by their free energy in ωB97M-V, the main method, less 8 kJ/mol for each bound water, which is our estimate of its gain from outer waters. The lowest was given outer waters, as were any close second and any likely form with one or two more bound waters, which may last only among outer ones. The lowest of those was then taken, by that method and the potential's vibrations, or by DFT's own where those were in doubt. It's used in every method. The model with no outer waters uses the form from which that cluster was begun, which needn't be its own lowest. Except under its clusters, a species is described below as it is with no outer waters.", "outer_waters": "The learned potential searched about 250 arrangements of the outer waters on that form, and B3LYP-D4 relaxed the whole of the likeliest cluster in which the solute keeps its protons and ligands. Its vibrations are from one-sided differences of DFT's forces, less the potential's estimate of their anharmonic error. A solute X has the chemical potential of X(H₂O)₁₂, less that of (H₂O)₁₂ at a twelfth of the liquid's concentration. One minimum so stands for the liquid's many arrangements. Bound waters may come off as it relaxes, which leaves more than 12 outer ones, and those further ones are subtracted at water's own chemical potential. The solute's conformation isn't searched again among the waters, so it may keep an inner hydrogen bond that they would really open. A free ligand, or an ion with only water's ligands, usually has the mean of two or three independent searches. Any CCSD(T) value with outer waters is ωB97M-V's, plus what CCSD(T) changes in the reaction without them, in which each proton is for this counted as H₃O⁺ less H₂O. There is none if a species has another form among the waters.", "free_energies": "All methods share the terms for nuclear motion: a rigid rotor with B3LYP-D4's unscaled harmonic vibrations, from differences of its forces, with Grimme's free-rotor entropy for modes under about 100 cm⁻¹. Small imaginary wavenumbers, which waters' nearly free turns often give, count as real. The terms include the spin's multiplicity and the symmetry number, which for a complex and its clusters is that of its donors on the nearest ideal polyhedron, halved if it's chiral and its ligand isn't. A linear complex has the whole molecule's, if that is larger. Other forms, conformers and orbital degeneracy aren't counted. Solutes are at 1 mol/L, and water is the pure liquid.", "stand_ins": "So it searched again, with a closed-shell element standing in for the centre, for the outer waters of [MoO₂(C₆H₅O₂)₂], and for the outer waters of [MoO(C₆H₄O₂)(C₆H₅O₂)₂]. DFT relaxed both results with the real element, and the second was taken if it was clearly lower or a new form.", "energies": "Final energies are single points by PySCF, in the def2-TZVPD basis with density fitting, in SMD's continuum of water at 25 °C, with SMD18's radii for Br and I and at least 2 Å for each metal. Elements past Kr have def2's scalar-relativistic core potentials, and there is no other relativity, no spin–orbit coupling and no counterpoise correction. The second continuum is C-PCM, with 1.2 times the van der Waals radii (1.32 Å for H, and at least 2.4 Å for metals) and no surface tensions. The values in a vacuum are on the same structures. There most ions with two or more negative charges don't bind their last electrons, which only the basis holds in. ", "water": "With outer waters, a water molecule's chemical potential is the step from (H₂O)₁₂ to (H₂O)₁₃, by the means of about 16 searches of each. Without them, it's that of one molecule in the continuum, at 55.34 mol/L.", "properties": "Charges, spins and Wiberg's bond orders are of ωB97M-V's orbitals in SMD, in intrinsic atomic orbitals that are built on the free atoms' Hartree–Fock orbitals. The frontier levels are that calculation's too, where the lowest empty one is often a diffuse state, and the dipole is about the centre of mass.", "tests": "Of 464 species that were searched again with twice the starts, 13 came out over 14 kJ/mol lower with outer waters, which is 2.5 powers of ten in a constant, and 13 as much higher. The largest fall was 25 kJ/mol. Of 925 searches of outer waters on ions that had several, 1 ended over 25 kJ/mol above their middle one, or the lower of two. Such a stray is left out, but wouldn't be noticed in a complex with a ligand, which nearly always has only one. In 189 reactions with no outer waters, ωB97M-V/def2-QZVPPD was 2.9 kJ/mol from the main method on average (4.2% of their free energies' mean size). In 189 reactions with no outer waters, ωB97M-V by Psi4 was 0.9 kJ/mol from the main method on average (1.3% of their free energies' mean size).", "runs": "The runs below include those on rival forms, whose warnings needn't apply to the forms that are used."}, "results": [{"model": "with 12 outer waters", "equation": "[MoO₂(C₆H₅O₂)₂] + C₆H₆O₂ ⇌ [MoO(C₆H₄O₂)(C₆H₅O₂)₂] + H₂O", "known_error": "We found too few measured constants of this sort to check it. As a rough guide, this is the check of our binding constants. Against 553 binding constants that were measured, or follow from measured constants, ωB97M-V's values with 12 outer waters were 2.5 powers of ten off on average (50% of their mean size), with a mean error of +1.8.", "scatter": "Independent searches of one solute's outer waters scatter by about 6 kJ/mol, which here is a standard deviation of about 1.5 in the value.", "log₁₀ K of exchange": {"ωB97M-V": -8.7, "PBE0-D3(BJ)": -5.2, "r²SCAN-D4": -3.9}, "agreement": "The 3 methods agree in sign, and span 4.8, or 55% of ωB97M-V's value. They share the structures and the model of the water, whose errors aren't in that spread."}, {"model": "with no outer waters", "equation": "[MoO₂(C₆H₅O₂)₂] + C₆H₆O₂ ⇌ [MoO(C₆H₄O₂)(C₆H₅O₂)₂] + H₂O", "known_error": "We found too few measured constants of this sort to check it. As a rough guide, this is the check of our binding constants. Against 553 binding constants that were measured, or follow from measured constants, ωB97M-V's values with no outer waters were 9.3 powers of ten off on average (185% of their mean size), with a mean error of +9.3.", "log₁₀ K of exchange": {"ωB97M-V": -2.9, "PBE0-D3(BJ)": 0.5, "r²SCAN-D4": 2.5, "LC-ωPBE-D3(BJ)": -3.7}, "agreement": "The 4 methods differ in sign, and span 6.2, or 214% of ωB97M-V's value. They share the structures and the model of the water, whose errors aren't in that spread.", "in_another_continuum": {"ωB97M-V in C-PCM": -1.9}}], "free_energy's_parts_kJ_per_mol": {"ωB97M-V energy in a vacuum": -41.4, "ωB97M-V SMD solvation": 32.0, "B3LYP-D4 nuclear motion, with spin and symmetry": 25.9, "total with no outer waters": 16.5, "ωB97M-V change to the model with outer waters": 33.3, "total with 12 outer waters": 49.8}, "species": [{"species": "[MoO₂(C₆H₅O₂)₂]", "spin": "singlet", "coordination_number": 6, "shape": "distorted octahedral", "opposite_each_other": ["O and phenolic OH of C₆H₅O₂", "O and phenolic OH of C₆H₅O₂"], "bonds_to_the_centre": [{"donor": "phenolic O of C₆H₅O₂", "B3LYP-D4_lengths_Å": [1.943, 1.944], "ωB97M-V_bond_orders": [0.67, 0.67]}, {"donor": "phenolic OH of C₆H₅O₂", "B3LYP-D4_lengths_Å": [2.391, 2.391], "ωB97M-V_bond_orders": [0.16, 0.16]}, {"donor": "O", "B3LYP-D4_lengths_Å": [1.703, 1.703], "ωB97M-V_bond_orders": [1.74, 1.74]}], "ωB97M-V_charges_e": {"Mo": 1.86, "C₆H₅O₂, on average": -0.33, "O, on average": -0.59}, "the_ligands'_movable_protons_are_on": {"phenolic O, bound to the centre": 2}, "most_positive_proton": {"on": "O", "ωB97M-V_charge_e": 0.446, "B3LYP-D4_bond_length_Å": 0.972}, "ωB97M-V_levels_eV": {"highest filled": -8.539, "lowest empty": -0.107}, "ωB97M-V_dipole_D": 12.22, "ωB97M-V_SMD_solvation_energy_kJ_per_mol": -99.1, "B3LYP-D4_zero_point_energy_kJ_per_mol": 535.4, "symmetry_number": 1.0, "searched": {"relaxations by the learned potential": 528, "constitutions ranked by DFT": 48, "forms that DFT began to relax": 9}, "other_forms": [{"form": "[MoO₂(C₆H₅O₂)(C₆H₆O₂)(OH)]", "spin": "singlet", "shape": "octahedral", "donors": {"phenolic OH of C₆H₅O₂": 1, "phenolic O of C₆H₅O₂": 1, "phenolic OH of C₆H₆O₂": 1, "O": 2, "OH": 1}, "the_ligands'_movable_protons_are_on": {"phenolic O, bound to the centre": 2, "phenolic O": 1}, "free_energy_above_it_with_no_outer_waters_kJ_per_mol": {"ωB97M-V": 13.0, "PBE0-D3(BJ)": 20.3, "r²SCAN-D4": 18.9, "LC-ωPBE-D3(BJ)": 17.0}}, {"form": "[MoO(C₆H₄O₂)(C₆H₅O₂)(OH)]", "spin": "singlet", "shape": "octahedral", "donors": {"phenolic O of C₆H₄O₂": 2, "phenolic O of C₆H₅O₂": 1, "phenolic OH of C₆H₅O₂": 1, "O": 1, "OH": 1}, "the_ligands'_movable_protons_are_on": {"phenolic O, bound to the centre": 1}, "free_energy_above_it_with_no_outer_waters_kJ_per_mol": {"ωB97M-V": 7.6, "PBE0-D3(BJ)": -4.1, "r²SCAN-D4": -15.4, "LC-ωPBE-D3(BJ)": 11.3}}], "forms_compared_with_outer_waters": {"about": "Each is from its own search, and as DFT left it. Their free energies are by ωB97M-V and the learned potential's vibrations, and are unsure by about 10 kJ/mol. ", "forms": [{"form": "[MoO₂(C₆H₅O₂)₂]", "spin": "singlet", "shape": "octahedral", "donors": {"phenolic OH of C₆H₅O₂": 2, "phenolic O of C₆H₅O₂": 2, "O": 2}, "the_ligands'_movable_protons_are_on": {"phenolic O, bound to the centre": 2}, "free_energy_kJ_per_mol": 0}, {"form": "[MoO₂(C₆H₅O₂)(C₆H₆O₂)(OH)]", "spin": "singlet", "shape": "octahedral", "donors": {"phenolic OH of C₆H₅O₂": 1, "phenolic O of C₆H₅O₂": 1, "phenolic OH of C₆H₆O₂": 1, "O": 2, "OH": 1}, "the_ligands'_movable_protons_are_on": {"phenolic O, bound to the centre": 2, "phenolic O": 1}, "free_energy_kJ_per_mol": 23}]}, "its_clusters_with_outer_waters": [{"hydrogen_bonds_given_to_the_outer_waters": 2, "hydrogen_bonds_taken_from_them": 3, "ωB97M-V_charge_on_them_e": 0.19, "B3LYP-D4_bonds_to_the_centre_Å": {"phenolic O of C₆H₅O₂": [1.957, 1.966], "phenolic OH of C₆H₅O₂": [2.294, 2.376], "O": [1.704, 1.704]}, "ωB97M-V_chemical_potential_less_that_with_no_outer_waters_kJ_per_mol": -35.1}]}, {"species": "C₆H₆O₂", "spin": "singlet", "the_ligands'_movable_protons_are_on": {"phenolic O": 2}, "most_positive_proton": {"on": "O", "ωB97M-V_charge_e": 0.426, "B3LYP-D4_bond_length_Å": 0.97}, "ωB97M-V_most_negative_donor's_charge_e": -0.57, "ωB97M-V_levels_eV": {"highest filled": -8.312, "lowest empty": 1.026}, "ωB97M-V_dipole_D": 3.54, "ωB97M-V_SMD_solvation_energy_kJ_per_mol": -33.1, "B3LYP-D4_zero_point_energy_kJ_per_mol": 284.4, "symmetry_number": 1, "searched": {"relaxations by the learned potential": 132, "constitutions ranked by DFT": 1, "forms that DFT began to relax": 2}, "its_clusters_with_outer_waters": [{"hydrogen_bonds_given_to_the_outer_waters": 2, "hydrogen_bonds_taken_from_them": 3, "ωB97M-V_charge_on_them_e": 0.05, "ωB97M-V_chemical_potential_less_that_with_no_outer_waters_kJ_per_mol": 5.6}, {"hydrogen_bonds_given_to_the_outer_waters": 2, "hydrogen_bonds_taken_from_them": 3, "ωB97M-V_charge_on_them_e": 0.03, "ωB97M-V_chemical_potential_less_that_with_no_outer_waters_kJ_per_mol": 10.7}, {"hydrogen_bonds_given_to_the_outer_waters": 2, "hydrogen_bonds_taken_from_them": 3, "ωB97M-V_charge_on_them_e": 0.04, "ωB97M-V_chemical_potential_less_that_with_no_outer_waters_kJ_per_mol": 4.7}]}, {"species": "[MoO(C₆H₄O₂)(C₆H₅O₂)₂]", "spin": "singlet", "coordination_number": 6, "shape": "distorted octahedral", "opposite_each_other": ["O and phenolic OH of C₆H₅O₂", "phenolic O of C₆H₄O₂ and phenolic O of C₆H₅O₂", "phenolic O of C₆H₄O₂ and phenolic O of C₆H₅O₂"], "bonds_to_the_centre": [{"donor": "phenolic O of C₆H₅O₂", "B3LYP-D4_lengths_Å": [1.898, 1.924], "ωB97M-V_bond_orders": [0.8, 0.78]}, {"donor": "phenolic O of C₆H₄O₂", "B3LYP-D4_lengths_Å": [1.961, 1.971], "ωB97M-V_bond_orders": [0.71, 0.68]}, {"donor": "phenolic OH of C₆H₅O₂", "B3LYP-D4_lengths_Å": [2.425], "ωB97M-V_bond_orders": [0.15]}, {"donor": "O", "B3LYP-D4_lengths_Å": [1.691], "ωB97M-V_bond_orders": [1.83]}], "ωB97M-V_charges_e": {"Mo": 1.89, "C₆H₄O₂": -0.85, "C₆H₅O₂, on average": -0.26, "O": -0.52}, "the_ligands'_movable_protons_are_on": {"phenolic O": 1, "phenolic O, bound to the centre": 1}, "most_positive_proton": {"on": "O", "ωB97M-V_charge_e": 0.435, "B3LYP-D4_bond_length_Å": 0.972}, "ωB97M-V_levels_eV": {"highest filled": -8.245, "lowest empty": -1.537}, "ωB97M-V_dipole_D": 10.29, "ωB97M-V_SMD_solvation_energy_kJ_per_mol": -69.4, "B3LYP-D4_zero_point_energy_kJ_per_mol": 760.9, "symmetry_number": 0.5, "searched": {"relaxations by the learned potential": 308, "constitutions ranked by DFT": 28, "forms that DFT began to relax": 9}, "other_forms": [{"form": "[MoO₂(C₆H₅O₂)₂(C₆H₆O₂)]", "spin": "singlet", "shape": "octahedral", "donors": {"phenolic OH of C₆H₆O₂": 1, "phenolic O of C₆H₅O₂": 2, "phenolic OH of C₆H₅O₂": 1, "O": 2}, "the_ligands'_movable_protons_are_on": {"phenolic O": 2, "phenolic O, bound to the centre": 2}, "free_energy_above_it_with_no_outer_waters_kJ_per_mol": {"ωB97M-V": 8.7, "PBE0-D3(BJ)": 32.2, "r²SCAN-D4": 42.8, "LC-ωPBE-D3(BJ)": 5.9}}, {"form": "[MoO(C₆H₄O₂)(C₆H₅O₂)(C₆H₆O₂)(OH)]", "spin": "singlet", "shape": "octahedral", "donors": {"phenolic OH of C₆H₆O₂": 1, "phenolic O of C₆H₄O₂": 2, "phenolic O of C₆H₅O₂": 1, "OH": 1, "O": 1}, "the_ligands'_movable_protons_are_on": {"phenolic O": 2, "phenolic O, bound to the centre": 1}, "free_energy_above_it_with_no_outer_waters_kJ_per_mol": {"ωB97M-V": 16.7, "PBE0-D3(BJ)": 28.1, "r²SCAN-D4": 30.3, "LC-ωPBE-D3(BJ)": 13.5}}], "B3LYP-D4_harmonic_wavenumbers_cm⁻¹": "23 28 30 45 75 90 111 127 153 171 178 215 217 240 245 264 277 296 327 336 352 371 386 405 411 446 458 475 494 527 548 556 567 568 570 576 586 591 620 642 660 664 748 753 758 762 773 774 806 815 835 843 877 882 885 888 895 906 958 960 973 975 1004 1014 1016 1030 1039 1056 1108 1112 1115 1146 1148 1151 1185 1212 1218 1260 1281 1284 1286 1291 1293 1318 1350 1377 1380 1387 1484 1485 1488 1491 1514 1526 1634 1636 1636 1638 1644 1647 3184 3185 3190 3193 3195 3199 3202 3204 3205 3207 3208 3210 3212 3756", "B3LYP-D4_atoms_Å": "Mo 0.000 0.000 0.000; O -1.281 0.647 -1.351; C -1.420 1.983 -1.490; C -2.354 2.628 -2.298; C -2.334 4.030 -2.338; C -1.402 4.760 -1.587; C -0.461 4.109 -0.775; C -0.485 2.718 -0.734; O 0.349 1.930 -0.023; H -3.074 2.047 -2.878; H -3.059 4.558 -2.962; H -1.406 5.852 -1.631; H 0.270 4.665 -0.184; O -3.556 -0.996 1.151; C -3.512 -1.733 -0.001; C -4.667 -2.234 -0.605; C -4.574 -2.999 -1.770; C -3.323 -3.270 -2.340; C -2.167 -2.772 -1.742; C -2.248 -2.001 -0.572; O -1.126 -1.528 -0.002; H -5.637 -2.017 -0.150; H -5.485 -3.386 -2.232; H -3.250 -3.866 -3.253; H -1.179 -2.961 -2.166; O 0.688 -0.059 1.796; C 0.100 0.454 2.895; C 0.743 0.512 4.136; C 0.042 1.016 5.234; C -1.281 1.459 5.096; C -1.922 1.416 3.851; C -1.223 0.916 2.758; O -1.723 0.850 1.480; H 1.771 0.153 4.226; H 0.532 1.062 6.209; H -1.817 1.851 5.963; H -2.948 1.768 3.724; O 1.339 -0.585 -0.851; H -4.472 -0.864 1.447; H -2.529 0.266 1.416", "its_clusters_with_outer_waters": [{"hydrogen_bonds_given_to_the_outer_waters": 1, "hydrogen_bonds_taken_from_them": 5, "ωB97M-V_charge_on_them_e": -0.04, "B3LYP-D4_bonds_to_the_centre_Å": {"phenolic O of C₆H₅O₂": [1.905, 1.912], "phenolic O of C₆H₄O₂": [1.963, 1.967], "phenolic OH of C₆H₅O₂": [2.437], "O": [1.696]}, "ωB97M-V_chemical_potential_less_that_with_no_outer_waters_kJ_per_mol": -3.8}], "the_first_cluster's_B3LYP-D4_atoms_Å": "Mo 0.000 0.000 0.000; O -1.439 0.953 -0.936; C -1.496 2.295 -0.808; C -2.520 3.118 -1.269; C -2.403 4.498 -1.050; C -1.287 5.033 -0.391; C -0.252 4.203 0.068; C -0.375 2.833 -0.146; O 0.508 1.886 0.237; H -3.384 2.687 -1.777; H -3.197 5.163 -1.396; H -1.219 6.111 -0.228; H 0.620 4.604 0.588; O -3.423 -0.786 1.554; C -3.629 -1.326 0.324; C -4.913 -1.574 -0.176; C -5.080 -2.158 -1.433; C -3.967 -2.508 -2.210; C -2.684 -2.263 -1.724; C -2.508 -1.671 -0.466; O -1.259 -1.429 -0.011; H -5.778 -1.307 0.434; H -6.089 -2.345 -1.806; H -4.100 -2.965 -3.193; H -1.795 -2.514 -2.306; O 0.993 -0.446 1.572; C 0.662 -0.167 2.846; C 1.520 -0.432 3.919; C 1.071 -0.169 5.215; C -0.212 0.351 5.437; C -1.065 0.632 4.362; C -0.616 0.376 3.072; O -1.336 0.648 1.932; H 2.508 -0.852 3.726; H 1.727 -0.376 6.063; H -0.551 0.548 6.456; H -2.062 1.049 4.517; O 1.096 -0.499 -1.194; H -4.271 -0.401 1.960; H -2.200 0.120 1.867; O -0.990 -3.066 2.396; H -1.095 -2.413 1.680; H -0.937 -2.533 3.203; O 2.227 -3.207 -0.742; H 1.841 -3.572 0.096; H 1.705 -2.413 -0.945; O 1.429 -4.233 1.660; H 2.164 -3.864 2.207; H 0.605 -3.810 1.991; O 4.312 -1.929 0.541; H 3.613 -2.395 0.020; H 4.215 -0.976 0.298; O -5.508 0.379 2.552; H -5.404 0.554 3.500; H -5.408 1.264 2.107; O 5.788 -4.936 2.739; H 5.521 -5.795 2.379; H 6.151 -4.437 1.965; O 3.858 0.654 -0.293; H 3.040 0.450 -0.777; H 3.559 1.233 0.448; O 6.649 -3.308 0.695; H 6.824 -3.735 -0.157; H 5.827 -2.772 0.553; O -5.056 2.722 1.274; H -4.915 2.562 0.328; H -4.159 2.953 1.626; O 3.633 -3.147 2.951; H 4.338 -3.833 2.963; H 3.874 -2.586 2.178; O 2.833 2.316 1.701; H 2.752 1.856 2.551; H 1.944 2.244 1.294; O -2.607 3.223 2.372; H -2.145 3.915 1.872; H -2.115 2.404 2.168"}], "run_times": ["a search by a learned potential (OrbMol-v2, with a cheap continuum), with single points by B3LYP-D4 in C-PCM water in PySCF (38 atoms): 1,174 s on 16 vCPUs (AMD EPYC).", "relaxation of the likeliest forms by B3LYP-D4 in C-PCM water, in PySCF, 3 runs (32 to 46 atoms): 564 to 3,164 s each on 16 vCPUs (Intel Xeon).", "a search by a learned potential (OrbMol-v2, with a cheap continuum), with single points and forces by B3LYP-D4 in C-PCM water in PySCF, 2 runs (38 to 49 atoms): 2,167 to 3,736 s each on 16 vCPUs (AMD EPYC).", "a search by a learned potential (OrbMol-v2, with a cheap continuum), with single points by B3LYP-D4 in C-PCM water in PySCF, 2 runs (3 to 14 atoms): 18 to 140 s each on 8 vCPUs (AMD EPYC).", "relaxation of the likeliest forms by B3LYP-D4 in C-PCM water, in PySCF, 2 runs (3 to 14 atoms): 17 to 51 s each on 4 vCPUs (AMD EPYC).", "vibrations by B3LYP-D4 in C-PCM water, in PySCF, 2 runs (3 to 14 atoms): 5 to 352 s each on 4 vCPUs (AMD EPYC).", "def2-TZVPD single points in PySCF, in four functionals in SMD water, and in ωB97M-V also in C-PCM and a vacuum, 3 runs (3 to 14 atoms): 11 to 220 s each on 4 vCPUs (AMD EPYC).", "def2-TZVPD single points in PySCF, in four functionals in SMD water, and in ωB97M-V also in C-PCM and a vacuum, 5 runs (32 to 40 atoms): 862 to 2,829 s each on 16 vCPUs (AMD EPYC, Intel Xeon).", "def2-TZVPD single points in PySCF, in four functionals in SMD water, and in ωB97M-V also in C-PCM and a vacuum, 3 runs (29 atoms): 1,244 to 1,883 s each on 8 vCPUs (AMD EPYC, Intel Xeon).", "vibrations by B3LYP-D4 in C-PCM water, in PySCF, 2 runs (29 atoms): 1,725 to 2,034 s each on 16 vCPUs (AMD EPYC).", "vibrations by B3LYP-D4 in C-PCM water, in PySCF, 7 runs (32 to 43 atoms): 1,331 to 4,006 s each on 32 vCPUs (AMD EPYC, Intel Xeon).", "a search for forms with more bound waters by a learned potential (OrbMol-v2, with a cheap continuum), with single points by B3LYP-D4 in C-PCM water in PySCF (35 atoms): 140 s on 8 vCPUs (Intel Xeon).", "a search of outer waters by a learned potential (OrbMol-v2, with a cheap continuum), 6 runs (50 to 76 atoms): 992 to 4,213 s each on 32 vCPUs (AMD EPYC).", "relaxation with outer waters by B3LYP-D4 in C-PCM water, in PySCF, 6 runs (65 to 76 atoms): 1,048 to 3,142 s each on 32 vCPUs (AMD EPYC).", "a search of outer waters by a learned potential (OrbMol-v2, with a cheap continuum), with a closed-shell stand-in for the centre, 3 runs (65 to 76 atoms): 1,401 to 2,561 s each on 32 vCPUs (AMD EPYC, Intel Xeon).", "def2-TZVPD single points in PySCF, in three functionals in SMD water, 3 runs (65 to 76 atoms): 1,723 to 3,596 s each on 60 vCPUs (AMD EPYC, Intel Xeon).", "vibrations with outer waters by B3LYP-D4 in C-PCM water, in PySCF, 17 runs (50 to 76 atoms): 1,084 to 10,763 s each on 32 vCPUs (AMD EPYC, Intel Xeon).", "relaxation with outer waters by B3LYP-D4 in C-PCM water, in PySCF, 3 runs (50 atoms): 470 to 741 s each on 16 vCPUs (AMD EPYC).", "def2-TZVPD single points in PySCF, in three functionals in SMD water, 3 runs (50 atoms): 753 to 996 s each on 16 vCPUs (AMD EPYC, Intel Xeon).", "def2-TZVPD single points in PySCF, in four functionals in SMD water, and in ωB97M-V also in C-PCM and a vacuum, 3 runs (43 atoms): 1,294 to 1,740 s each on 32 vCPUs (AMD EPYC, Intel Xeon).", "a search for forms with more bound waters by a learned potential (OrbMol-v2, with a cheap continuum), with single points by B3LYP-D4 in C-PCM water in PySCF (43 atoms): 218 s on 16 vCPUs (AMD EPYC)."]}